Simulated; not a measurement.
{"formula": "Y3Ga5O12", "space_group": "Ia-3d", "property": "sound speeds, the Debye temperature, and rough estimates of the thermal conductivity", "method": {"name": "Christoffel's equation for sound, starting from the crystal as relaxed in vdW-DF3-opt2", "program": "VASP 6.6.1", "run_in": "vdW-DF3-opt2", "by_quantity": ["Debye temperature, longitudinal speed of sound, transverse speed of sound: vdW-DF3-opt2, from the elastic constants"], "in_general": "The elastic constants, from strained cells in the ground state's own method, give the speeds and the Debye temperature. Cahill's model gives the conductivity of a glass, and Slack's formula a rough one for the crystal, with no scattering calculated and the anharmonicity guessed from Poisson's ratio. In our test on 51 measured crystals, with r²SCAN's elastic constants, Slack's was typically off by a factor of 2.6, either way. The ground state's own program gives the stresses. Our own scripts fit the elastic constants to them, and apply the published formulas."}, "structure": {"cell": {"a": 12.329}, "sites": [["Y", "24c", 0.125, 0, 0.25], ["Ga", "16a", 0, 0, 0], ["Ga", "24d", 0.375, 0, 0.25], ["O", "96h", 0.027, 0.0565, 0.6502]], "relaxed_in": "vdW-DF3-opt2", "starting_structure": "a measured one from the Crystallography Open Database"}, "values": {"longitudinal_sound_speed_of_a_polycrystal_in_km/s": 6.94, "shear_sound_speed_of_a_polycrystal_in_km/s": 3.82, "Debye_mean_of_the_sound_speeds_in_km/s": 4.26, "highest_sound_speed_in_any_direction_in_km/s": 7.01, "lowest_sound_speed_in_any_direction_in_km/s": 3.69, "acoustic_impedance_of_a_polycrystal_in_MRayl": 39.7, "Debye_temperature_from_the_elastic_constants_in_K": 558, "least_lattice_thermal_conductivity_at_300_K_by_Cahill's_model_in_W/(m_K)": 1.27, "lattice_thermal_conductivity_at_300_K_by_Slack's_formula_in_W/(m_K)": 3.2}, "notes_on_the_results": {"notes": ["Sound, from the elastic constants by VASP's vdW-DF3-opt2: in a polycrystal 6.94 km/s lengthwise and 3.82 in shear, from a bulk modulus of 165 GPa, a shear modulus of 83.5 GPa and a density of 5.72 g/cm³. Its acoustic impedance is 39.7 MRayl.", "The three waves' speeds in km/s are 6.85, 3.91 and 3.91 along a. Over all directions they range from 3.69 to 7.01.", "Debye temperature: 558 K, from a mean speed of 4.26 km/s, which is over the single crystal's directions and weights the slowest waves most.", "Cahill's model gives 1.27 W/(m K) at 300 K for the conductivity that its lattice would have as a glass, which is roughly the least that it could have.", "Slack's formula gives 3.2 W/(m K) at 300 K, for 80 atoms in the primitive cell and a Grüneisen parameter of 1.67, which is only guessed from Poisson's ratio, 0.28. No scattering of phonons was calculated."]}, "run_times": {"this_calculation": ["The learned potential PET-OMat, finite-difference Hessian to precondition DFT's relaxation, 2 runs (80 atoms): 25 s each on 4 vCPUs (AMD EPYC).", "VASP, vdW-DF3-opt2 relaxation in a fixed cell for the elastic constants, 2 runs (80 atoms, 3×3×3 k-mesh, 8 steps): 97 min to 3.5 h each on 32 vCPUs.", "Together these used 165 vCPU-hours."]}}